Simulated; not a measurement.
{"formula": "Cs2RbTiF6", "space_group": "P-1", "property": "electric field gradients and quadrupole couplings", "method": {"name": "r²SCAN+U (U = 1.4 eV on Ti)", "program": "dft", "known_error": "In our tests on 74 crystals, none a known magnet or with a U, 83 quadrupole couplings lay typically 10% from the measured ones, but small ones can be far off, and in four salts with nearly degenerate d orbitals Fe's Mössbauer splittings were mostly 1.6 to 3 times too large."}, "notes": ["The gradients are for atoms at rest. Vzz is the tensor's principal value of largest size. A coupling is the size of eQVzz/h, for the isotope's tabulated quadrupole moment Q (Stone, IAEA, INDC(NDS)-0833, 2021). A site's number counts its element's sites in the structure's order.", "The gradients are those of the magnetic state, whose order, uneven filling of the orbitals or slight distortion can give a site a gradient or an asymmetry that the structure's symmetry forbids. Where it makes a site's atoms differ, the largest is given. An NQR line leaves out the hyperfine field of that order, which would split it.", "The remaining notes are on the crystal's structure and ground state.", "In our tests on five chlorides and bromides, the gap in r²SCAN with a U was up to 1.5 eV too narrow. We have tested no fluoride, whose gap may be several eV too narrow.", "r²SCAN+U can choose the wrong magnetic order, or give one to a crystal that really has none.", "A U can give moments to a compound with one d electron that really has none, as it does the metal SrVO₃, and VO₂, whose ions really pair.", "With a U, an order of the d orbitals can distort a crystal far more than it really does."], "caution": "The crystal's structure or ground state is in some doubt; see the notes after the results.", "structure": {"cell": {"a": 6.514, "b": 6.561, "c": 6.57, "alpha": 91.19, "beta": 119.48, "gamma": 119.02}, "sites": [["Cs", "2i", 0.499, 0.7471, 0.2503], ["Rb", "1a", 0, 0, 0], ["Ti", "1g", 0, 0.5, 0.5], ["F", "2i", 0.0083, 0.2976, 0.7261], ["F", "2i", 0.0503, 0.7414, 0.7269], ["F", "2i", 0.428, 0.6923, 0.6877]], "relaxed_in": "r²SCAN+U (U = 1.4 eV on Ti)", "starting_structure": "a calculated one from the Open Quantum Materials Database"}, "values": {"sites": {"Cs": {"Vzz_1e21_V_per_m2": 1.22, "asymmetry": 0.23, "isotope": "133Cs", "quadrupole_coupling_size_MHz": 0.101, "highest_NQR_line_MHz": 0.022}, "Rb": {"Vzz_1e21_V_per_m2": 0.81, "asymmetry": 0.73, "isotope": "87Rb", "quadrupole_coupling_size_MHz": 2.63, "highest_NQR_line_MHz": 1.42}, "Ti": {"Vzz_1e21_V_per_m2": 7.69, "asymmetry": 0.07, "Vzz_axis": "at 16° to its shortest bond (to F)", "isotope": "49Ti", "quadrupole_coupling_size_MHz": 45.9, "highest_NQR_line_MHz": 9.84}, "F1": {"Vzz_1e21_V_per_m2": 3.49, "asymmetry": 0.66}, "F2": {"Vzz_1e21_V_per_m2": 2.89, "asymmetry": 0.03}, "F3": {"Vzz_1e21_V_per_m2": 3.53, "asymmetry": 0.6}}}, "ground_state": {"method": "r²SCAN+U", "program": "dft", "energy_above_hull_meV_per_atom": 0, "magnetic_order": "ferromagnetic", "kind_of_order_is_decided_in_this_method": false}, "notes_on_the_results": {"notes": ["The remaining notes are on the crystal's structure and ground state.", "The crystal's relaxation began in space group I4/m with 10 atoms in the primitive cell, and didn't keep that symmetry.", "The magnetic order is undecided, since the lowest states are too close to rank with confidence.", "The electrons with a U may settle in several states, and this is the lowest that a search found in this cell."]}, "run_times": {"this_property": ["r²SCAN+U single point with electric field gradients (10 atoms, 6×6×6 k-mesh, spin-polarised): 22 s on 16 vCPUs (AMD EPYC)."]}}